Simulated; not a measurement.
{"formula": "ZrNiSi2", "space_group": "Cmcm", "property": "Bader charges", "method": {"name": "r²SCAN, with Bader's analysis of the density", "program": "our DFT code", "known_error": "In our tests on over 100 crystals, our DFT code's and VASP's mean charges of an element differed by 0.01 e in the median, and by about 0.3 e at most, in perchlorates, where our DFT code's match a calculation with all the electrons."}, "notes": ["Sites are numbered by element in the order of the structure's list, and are given only where an element's atoms differ by 0.05 e or more.", "A Bader charge is not an oxidation state: in a salt it's usually smaller, and in an alloy it also counts how the atoms share the space.", "Our own script averages the atoms' charges, and gives any maximum of the density on a bond between two like atoms of a non-metal or metalloid to those atoms.", "Electrons between the atoms, as in an electride, count as an atom's unless the density has a maximum there."], "caution": "The crystal's structure or ground state is in some doubt; see the notes after the results.", "values": {"mean_charges_e": {"Zr": 1.59, "Ni": -1.22, "Si": -0.19}, "charges_of_unlike_sites_e": {"Si1": -0.76, "Si2": 0.38}, "mean_basin_volumes_Å3": {"Zr": 14.0, "Ni": 14.7, "Si": 14.7}}, "structure": {"cell": {"a": 3.696, "b": 16.478, "c": 3.816}, "sites": [["Zr", "4c", 0, 0.0954, 0.25], ["Ni", "4c", 0, 0.3284, 0.25], ["Si", "4c", 0, 0.4605, 0.25], ["Si", "4c", 0, 0.7486, 0.25]], "relaxed_in": "r²SCAN", "starting_structure": "a calculated one from the Alexandria database"}, "ground_state": {"method": "r²SCAN", "program": "our DFT code", "energy_above_hull_meV_per_atom": 9, "magnetic_order": "none"}, "notes_on_the_results": {"notes": ["The remaining notes are on the crystal's structure and ground state.", "Learned potentials relaxed some other structures of this formula and put them higher, and DFT didn't calculate them, so one may still be lower."]}, "run_times": {"this_property": ["Our DFT code, r²SCAN single point with Bader charges (8 atoms, 720 k-points): 29 s on 4 vCPUs (AMD EPYC)."]}}